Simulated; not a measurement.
{"formula": "YVO3", "space_group": "Imma", "property": "magnetocrystalline anisotropy and orbital moments", "method": {"name": "r²SCAN with spin–orbit coupling, in the projected form, by second variation, without the spins' canting", "program": "dft", "known_error": "Our tests hardly cover such a crystal, and so don't give its error. r²SCAN has no unique form for spins that can tilt. On 60 random magnets with small cells, in the DFT code but with older PAW data and coarser k-meshes, the spin–orbit part in its multicollinear form, which we trust less, differed from the projected form's by a median of 21%, and had the other sign for 6."}, "notes": ["Spin–orbit coupling is added to the collinear state by second variation. In r²SCAN the spin moments within atomic spheres are V ±1.47 μB. This calculation leaves out the U, so its moments and gap differ from the ground state's. Without spin–orbit coupling, and on a rough k-mesh, the gap is about 0.6 eV.", "The anisotropy is for 0 K, and includes the dipolar energy. We haven't tested the orbital moments against measurements.", "The remaining notes are on the crystal's structure and ground state.", "In our tests on oxides, the gap in r²SCAN with a U missed measured ones by 0.5 eV on average, and was about as often too wide as too narrow.", "r²SCAN+U can choose the wrong magnetic order, or give one to a crystal that really has none."], "caution": "Some of these results are doubtful; see the notes after them.", "values": {"anisotropy_constant_MJ_per_m3": 0.079, "anisotropy_energy_meV_per_magnetic_atom": 0.028, "easy_axis": "a", "hard_axis": "b", "direction_is_clear_of_the_known_error": false, "orbital_moments_μB": {"spins along a": {"V": -0.034}, "spins along c": {"V": -0.031}}}, "structure": {"cell": {"a": 5.343, "b": 7.89, "c": 5.389}, "sites": [["Y", "4e", 0, 0.25, 0.4794], ["V", "4a", 0, 0, 0], ["O", "4e", 0, 0.25, 0.8857], ["O", "8g", 0.25, 0.0664, 0.25]], "relaxed_in": "r²SCAN+U (U = 1 eV on V)", "starting_structure": "a calculated one from the Alexandria database"}, "ground_state": {"method": "r²SCAN+U", "program": "dft", "energy_above_hull_meV_per_atom": 60, "magnetic_order": "antiferromagnetic"}, "notes_on_the_results": {"notes": ["In the calculated order, spins are parallel out to 3.79 Å, and opposed in all of the V–V pairs at 3.95 Å and in none at 5.34 Å. The real crystal's pattern can be another.", "These values may be far off, even in sign, since it is an insulator whose V has 2 of one spin's d orbitals, and none of the other's, over 80% full.", "The easiest direction comes out as a. Spins along c cost 0.0280 meV per magnetic atom more, and along b, the hardest, 0.1353. The barrier between the first two is K = 0.079 MJ/m³. K is less than semilocal functionals usually miss by in an insulator, so which direction is easier isn't settled.", "In meV per magnetic atom, the energy along c less that along a is made of +0.0278 from spin–orbit coupling in second variation and +0.0002 from the dipolar fields between the atoms (without a sample's shape). Half the change in each element's spin–orbit energy is Y +0.0028, V +0.0249, O +0.0002. That splits what two elements cause together equally between them, and would add up to the first part if second order were exact.", "Orbital moments are means over a site's atoms, projected on orthogonalised (Löwdin) atomic orbitals, in second variation, and positive where parallel to the atom's spin.", "The dipolar part is summed over the spin density of the run without spin–orbit coupling. It leaves out each atom's field on itself, taking an atom to be all the points that lie nearest to it. With touching spheres as the atoms, it would be +0.0009 meV per magnetic atom, in place of +0.0002.", "In its projected form, r²SCAN sees the spin density only along the direction that is being tested, so a tilt of the spins away from that direction has no exchange field. Symmetry lets the spins cant when they lie along some of these directions. The projected form leaves out the energy of that canting, which can exceed the whole anisotropy, and reverse its sign. Second variation in the multicollinear form, which includes canting but can also give an ion a false anisotropy, above all one of spin ½, would make the whole energy along c less that along a +0.0333 meV per magnetic atom, in place of +0.0280.", "The finest k-mesh has 512 points, with a smearing of 0.05 eV. The directions are compared by their free energies at that smearing. The PAW data and the cutoff, of 594 eV, are the defaults of the DFT code.", "The remaining notes are on the crystal's structure and ground state.", "The crystal lies 60 meV per atom above another structure of this formula, a measured one (COD 1531189) in space group Pnma."]}, "run_times": {"this_property": ["r²SCAN single point, 2 runs (20 atoms, spin-polarised): 42 s (54 k-points) and 49 s (64 k-points) on 4 vCPUs (Intel Xeon).", "NumPy and SciPy, dipolar sum over the spin density: 20 s on 4 vCPUs (Intel Xeon).", "r²SCAN single point with force-theorem magnetic anisotropy, continued from the converged state, 3 runs (20 atoms, 64 k-points, spin-polarised): from 98 s to 6.9 min (512-point k-mesh for the non-self-consistent bands) on 4 vCPUs (Intel Xeon), summing to 13 min.", "Together these used 61 vCPU-minutes."]}}